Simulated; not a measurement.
{"formula": "UMoO5", "space_group": "Pcca", "property": "refractive index and optical absorption", "method": {"name": "r²SCAN+U by independent particles, moved to HSE06's gap, without excitons, local fields, phonons or spin–orbit coupling", "program": "dft", "known_error": "We have no test on magnets, and in our tests on 54 other crystals with direct gaps over 1.2 eV, it missed the refractive index measured below the gap by 3% on average."}, "notes": ["Spin–orbit coupling, which is left out, splits a partly filled f shell, and may change the gap and this spectrum markedly.", "The onsets share the error of HSE06's gap. We have no test on such magnets, and in our tests on four magnetic dioxides of actinides HSE06 missed the measured gap by 0.3 eV on average.", "The remaining notes are on the crystal's structure and ground state.", "The ground state's moments on uranium are the spins alone, without the orbital moments that spin–orbit coupling brings. The real moments on uranium, and their order, may be quite different, or they may vanish.", "The gap in r²SCAN+U may be too narrow, but a U on Mo or W can also open a gap in a crystal that is really a metal.", "r²SCAN+U can choose the wrong magnetic order, or give one to a crystal that really has none."], "caution": "Some of these results are doubtful; see the notes after them.", "values": {"refractive_index_at_long_wavelengths": 2.34, "electronic_permittivity": 5.46, "refractive_index_at_589_nm": 2.66, "refractive_index_at_589_nm_by_polarisation": {"along a": 2.76, "along b": 2.49, "along c": 2.72}, "birefringence_at_long_wavelengths": 0.079, "birefringence_at_589_nm": 0.27, "abbe_number": null, "onset_of_direct_absorption_at_1_per_μm_eV": 2.15, "onset_above_band_gap_eV": 0.13, "onset_of_direct_absorption_at_10_per_μm_eV": 2.31, "direct_absorption_at_589_nm_per_μm": 0, "efficiency_of_an_ideal_solar_cell_0.5_μm_thick_by_direct_absorption_percent": 18.0}, "structure": {"cell": {"a": 7.376, "b": 4.138, "c": 12.831}, "sites": [["U", "4d", 0.25, 0, 0.0216], ["Mo", "4c", 0, 0.1086, 0.25], ["O", "4c", 0, 0.518, 0.25], ["O", "4d", 0.25, 0, 0.2089], ["O", "4e", 0.25, 0.5, 0.0246], ["O", "8f", 0.0418, 0.011, 0.4005]], "relaxed_in": "r²SCAN+U (U = 1 eV on uranium and 2.7 eV on Mo)", "starting_structure": "a measured one from the Crystallography Open Database"}, "ground_state": {"method": "r²SCAN+U", "program": "dft", "energy_above_hull_meV_per_atom": 0, "magnetic_order": "antiferromagnetic"}, "notes_on_the_results": {"notes": ["Every transition is moved up by 0.49 eV, which makes the least direct gap 2.15 eV, as in HSE06. The band gap in HSE06 is 2.03 eV, and without phonons nothing is absorbed between the two.", "The transition across r²SCAN+U's least direct gap is weak: its Kane energy 2|p|²/m is 0.11 eV, as a mean over polarisations (0.28 along a, 0.00 along b and 0.06 along c). Several states lie at each end, and the Kane energy is summed over those at one end. The first transition at that point whose mean Kane energy is 1 eV or more lies 2.20 eV higher.", "Some polarisation reaches 1 per μm at 2.15 eV, and at 2.71 eV all of them do, a spread of 0.56 eV. By axis, it is first reached at 2.15 eV along a, 2.71 eV along b and 2.16 eV along c.", "Up to 9 eV, the mean ε₂, smoothed, has peaks of 2.1 at 2.4 eV, 1.4 at 2.9 eV, 5.9 at 5.1 eV and 5.9 at 6.0 eV.", "The mean index doesn't rise from 656 nm to 486, where it is 2.51 and 2.44, so it has no Abbe number.", "Sunlight (AM1.5G) offers 14.0 mA/cm² above the band gap of 2.03 eV, of which a film 500 nm thick on a mirror, with no reflection at its front, absorbs 11.3 by direct transitions. With only the radiative loss of a perfect absorber with that gap, a film's efficiency would be 18.0%.", "In a magnet one shift for all transitions is crude, and those within an ion's own shell, which colour many such crystals, are missing. Its magnetic order, with its orbitals, has less symmetry than the given structure, and so adds to any difference between polarisations. Domains, or warmth, would average that part out. With uranium, spin–orbit coupling could lower the edge by anything from almost nothing to about 1.2 eV, depending on which states form it. If p, d or f levels of uranium form a band edge, spin–orbit coupling mixes them, which can brighten a weak or forbidden transition, though not one that parity forbids, and can shrink the spread between polarisations. r²SCAN+U misplaces the f levels of uranium, so the transitions from or to them are unreliable.", "HSE06 can hold up moments and open a false gap in a compound of a 4d or 5d metal that is really a metal, as many ruthenates and molybdates are.", "The remaining notes are on the crystal's structure and ground state.", "In rougher runs, whose k-points may differ, another magnetic order has nearly the lowest one's energy, and a gap in r²SCAN+U that is about 0.5 eV narrower.", "The ground state's band edges weren't searched for again with spin–orbit coupling, so its gap with that may be too wide."]}, "run_times": {"this_property": ["HSE06 single point with band energies, 2 runs (56 atoms, 12 k-points, bands at 7 k-points, spin-polarised): 25 to 28 min each on 32 vCPUs (AMD EPYC).", "PBEsol+U single point, 2 runs (56 atoms, 4 k-points, spin-polarised): 64 s to 1.8 min each on 4 vCPUs (AMD EPYC).", "PBEsol+U search for the lowest filling of the orbitals (56 atoms, 4 k-points, spin-polarised, light settings): 3.4 min on 16 vCPUs (AMD EPYC).", "r²SCAN+U single point with independent-particle optics, 2 runs (56 atoms, 75 k-points, spin-polarised): 7.3 min (1 k-point for the optics, 215 empty bands) and 91 min (303 empty bands) on 16 vCPUs (AMD EPYC).", "Together these used 56 vCPU-hours."]}}